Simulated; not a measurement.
{"formula": "Ca2MgPd4Ge3", "space_group": "P-4m2", "property": "Bader charges", "method": {"name": "r²SCAN, with Bader's analysis of the density", "program": "our DFT code", "known_error": "In our tests on over 100 crystals, our DFT code's and VASP's mean charges of an element differed by 0.01 e in the median, and by about 0.3 e at most, in perchlorates, where our DFT code's match a calculation with all the electrons."}, "notes": ["Sites are numbered by element in the order of the structure's list, and are given only where an element's atoms differ by 0.05 e or more.", "A Bader charge is not an oxidation state: in a salt it's usually smaller, and in an alloy it also counts how the atoms share the space.", "Our own script averages the atoms' charges, and gives any maximum of the density on a bond between two like atoms of a non-metal or metalloid to those atoms.", "Electrons between the atoms, as in an electride, count as an atom's unless the density has a maximum there."], "structure": {"cell": {"a": 4.233, "c": 10.618}, "sites": [["Ca", "2g", 0, 0.5, 0.2588], ["Mg", "1a", 0, 0, 0], ["Pd", "1c", 0.5, 0.5, 0.5], ["Pd", "1d", 0, 0, 0.5], ["Pd", "2g", 0, 0.5, 0.8579], ["Ge", "1b", 0.5, 0.5, 0], ["Ge", "2g", 0, 0.5, 0.6274]], "relaxed_in": "r²SCAN", "starting_structure": "a calculated one from the Alexandria database"}, "values": {"mean_charges_e": {"Ca": 1.44, "Mg": 1.53, "Pd": -0.96, "Ge": -0.19}, "charges_of_unlike_sites_e": {"Pd1": -0.59, "Pd2": -0.58, "Pd3": -1.34, "Ge1": -0.45, "Ge2": -0.05}, "mean_basin_volumes_Å3": {"Ca": 14.0, "Mg": 6.4, "Pd": 23.9, "Ge": 20.1}}, "ground_state": {"method": "r²SCAN", "program": "our DFT code", "energy_above_hull_meV_per_atom": 42, "magnetic_order": "none"}, "run_times": {"this_property": ["Our DFT code, r²SCAN single point with Bader charges (10 atoms, 486 k-points): 43 s on 4 vCPUs (AMD EPYC)."]}}